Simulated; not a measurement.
{"film": "amorphous In–Ga–Zn oxide (In:Ga:Zn = 4:1:1)", "defect": "an oxygen vacancy", "method": "Plane-wave PAW DFT in VASP 6.6.1, with the potentials In_d, Ga_d_GW, Zn, O and H, at 450 eV, in a periodic amorphous cell of about 72 metal atoms, made self-consistent at the one k-point (¼, ¼, ¼). Each run begins with a rough one in PBEsol, which in a charged cell gives a BRMIX warning, as it starts from neutral atoms. Every run is a single point at a structure that r²SCAN relaxed in our DFT code, in a cell that a learned potential had quenched. A defect's structure is a minimum from a search about one site. It needn't be the lowest there, nor its charge the stable one. The cell has one defect for about 100 O, and a uniform background cancels any charge. Its O are matched to the perfect film's by the least movement, which also names any vacant site, and a distance from the defect is from the nearest of that site and its H. The O K edge is the absorption of X-rays by one O's 1s electron, in the dipole approximation, as the mean of three polarisations. The cell is made self-consistent, without spin, with a whole 1s electron or half of one taken from that O and from the cell, in the meta-GGA r²SCAN or LAK. With that density held, the empty levels are found at four special k-points. A line's energy is its level, plus the cost in total energy of the whole hole in the same functional, plus one constant for each method, which puts crystalline ZnO's highest peak at 537.6 eV, the median of seven published spectra, which span 1.1 eV. Lines are Gaussians, 1 eV wide at half height, and there are no vibrations or excitations of a second electron. Everything is for 528 to 548 eV. The edge is where the cross-section first reaches 0.25 Mb, the mean energy is weighted by it, and a peak is a maximum that stands out by 3% of the highest. An initial-state shift is the depth of r²SCAN's 1s level with no hole, less the mean in the perfect cell. For that, the levels of the half of the atoms that lie furthest from the defect are aligned with the perfect cell's. The O is the hydroxyl's, or at a vacancy the one within 4 Å whose level the vacancy changes most, up or down. It's compared with the O at the same site of the perfect film. A film's spectrum would be the mean over all its O. The initial-state shifts aren't corrected for the charged defect's periodic images or background. In, Ga and Zn count as bonded to O within 2.65, 2.35 and 2.5 Å, and to H within 2.45, 2.2 and 2.25, and H to O within 1.3.", "film's_making": "The film is modelled by 7 cubic, periodic and stoichiometric cells of 174 atoms, with no surface and no hydrogen of their own. A learned potential cooled each from a melt, at 10 K/ps from 1,900 to 700 K, at no pressure. 1 more of this film's cells was dropped for beginning to crystallise. r²SCAN relaxed the cells to zero pressure, though a cube keeps a shear stress of about 1 GPa, and aged them: it put a vacancy (neutral, and +2) or a proton at each O, or a hydride beside each metal atom, relaxed, undid that and relaxed again, and kept any form that was over 0.04 eV lower with no O–O or metal–metal bond. A wider search can still find lower ones. A sputtered or ALD film isn't made so, and its structure may differ.", "known_errors": "At three sites in r²SCAN with a whole hole, a 3×3×3 mesh in place of the four k-points changed the cross-section by 1% on average, and moved the edge and peaks by at most 0.1 eV, though a faint peak can come or go. No larger cell was tried, and no second code has repeated a spectrum.", "lab_check": "Six measured peaks of crystalline β-Ga₂O₃, In₂O₃ and Mg(OH)₂ were compared with our nearest ones. On the scale that we had fixed beforehand, from the highest peaks of ZnO and MgO, r²SCAN's with a whole hole were 1.0 eV off on average, or 30% of the peaks' spacing, which misses our bar of 15%. That matched different peaks of MgO, so after seeing the spectra we set the scale here on ZnO alone. On it the miss is 0.5 eV (15%) with a whole hole in either functional, which is no fresh test. Half a hole does as well on the oxides, but gives no separate first peak in the hydroxide. The heights weren't checked, and we found no measured spectrum of a film like these or of a defect.", "series": "O K edges: oxygen vacancies in amorphous In–Ga–Zn oxide (In:Ga:Zn = 4:1:1)", "cell": {"name": "cell 7, site 106", "atoms_with_no_defect": "In48 Ga12 Zn12 O102", "side_Å": 13.24, "film's_density_g/cm³": 6.37}, "charge": "+2", "metals_about_the_vacant_site_in_the_perfect_film": "In3", "atoms_within_4_Å_of_the_defect_or_described_below,_by_their_numbers_in_this_cell,_xyz_in_Å": "the vacant site: 0.00 0.00 0.00; O 113: -1.34 -1.22 1.38; In 19: 1.21 1.34 1.46; In 16: -1.92 0.79 1.14; O 98: 0.65 -0.03 -2.67; In 18: -0.18 -1.84 -2.16; O 156: 1.40 2.48 -0.28; O 115: -0.64 2.21 2.03; O 122: 0.71 -0.29 3.06; O 72: -3.14 -0.10 -0.32; O 93: 3.07 0.34 1.34; O 133: -2.18 2.60 0.04; O 135: -1.32 -3.20 -0.97; In 27: -2.86 -2.20 0.35; In 43: -0.24 -2.20 2.90; O 79: 0.99 -3.34 1.58; O 136: 1.44 -3.25 -1.58; O 96: -1.90 -0.97 -3.30; Ga 51: 0.31 3.79 -1.03", "about_this_form": ["The film doesn't go back once this defect is undone, so its changes include a lasting rearrangement."], "O": "atom 135", "is": "the most changed O within 4 Å", "neighbours_(and_how_many_O_each_metal_has)": "In at 2.14 Å (5 O), In at 2.20 Å (6 O), In at 2.26 Å (6 O), In at 2.27 Å (5 O)", "from_the_defect_Å": 3.6, "in_the_perfect_film": "In at 2.16 Å (6 O), In at 2.16 Å (6 O), In at 2.23 Å (6 O), In at 2.24 Å (6 O)", "moved_from_there_Å": 0.53, "initial-state_shift_in_r²SCAN_eV": 0.36, "of_which_the_change_from_the_perfect_film_eV": 0.61, "absorption_in_the_perfect_film": {"cross-section_in_Mb_at_every_0.5_eV_from_528_eV": {"r²SCAN, whole hole": "0.00 0.00 0.00 0.00 0.01 0.03 0.08 0.17 0.36 0.72 0.97 0.96 0.90 0.70 0.58 0.61 0.69 0.76 0.79 0.83 0.86 0.81 0.74 0.67 0.61 0.53 0.43 0.39 0.36 0.33 0.30 0.29 0.28 0.26 0.26 0.27 0.25 0.25 0.25 0.27 0.31", "r²SCAN, half a hole": "0.00 0.00 0.00 0.01 0.03 0.08 0.13 0.22 0.44 0.74 0.88 0.99 0.93 0.75 0.66 0.69 0.80 0.90 0.95 0.97 0.95 0.97 1.00 0.94 0.83 0.69 0.59 0.53 0.46 0.41 0.39 0.36 0.33 0.32 0.32 0.30 0.28 0.28 0.29 0.33 0.37", "LAK, whole hole": "0.00 0.00 0.00 0.00 0.01 0.03 0.09 0.17 0.35 0.68 0.92 0.94 0.90 0.71 0.60 0.63 0.70 0.75 0.74 0.76 0.80 0.77 0.71 0.65 0.60 0.52 0.42 0.38 0.35 0.32 0.29 0.29 0.28 0.26 0.26 0.26 0.25 0.25 0.25 0.27 0.31"}, "peaks_in_eV_(and_Mb)": {"r²SCAN, whole hole": "533.1 (0.98), 537.9 (0.86)", "r²SCAN, half a hole": "533.6 (1.00), 538.9 (1.00)", "LAK, whole hole": "533.2 (0.94), 538.0 (0.80)"}, "edge_eV": {"r²SCAN, whole hole": 531.75, "r²SCAN, half a hole": 531.59, "LAK, whole hole": 531.76}, "mean_energy_eV": {"r²SCAN, whole hole": 538.05, "r²SCAN, half a hole": 538.23, "LAK, whole hole": 538.06}}, "absorption_with_the_defect": {"cross-section_in_Mb_at_every_0.5_eV_from_528_eV": {"r²SCAN, whole hole": "0.00 0.00 0.00 0.00 0.01 0.05 0.14 0.32 0.57 0.85 0.97 0.86 0.74 0.64 0.62 0.68 0.75 0.78 0.80 0.84 0.84 0.81 0.75 0.61 0.47 0.39 0.35 0.34 0.35 0.34 0.30 0.28 0.25 0.23 0.25 0.27 0.28 0.29 0.30 0.30 0.30", "r²SCAN, half a hole": "0.00 0.00 0.00 0.01 0.03 0.09 0.20 0.35 0.62 0.93 0.99 0.91 0.81 0.69 0.66 0.75 0.89 0.95 0.98 1.04 1.01 1.02 0.98 0.81 0.63 0.53 0.47 0.46 0.46 0.42 0.39 0.33 0.27 0.28 0.31 0.31 0.32 0.32 0.32 0.32 0.34", "LAK, whole hole": "0.00 0.00 0.00 0.00 0.02 0.07 0.17 0.35 0.56 0.79 0.86 0.81 0.74 0.69 0.66 0.68 0.73 0.75 0.74 0.78 0.81 0.79 0.73 0.60 0.46 0.38 0.34 0.33 0.34 0.33 0.30 0.28 0.25 0.22 0.24 0.27 0.28 0.29 0.29 0.30 0.30"}, "peaks_in_eV_(and_Mb)": {"r²SCAN, whole hole": "532.9 (0.97), 537.7 (0.85)", "r²SCAN, half a hole": "532.8 (1.00), 537.5 (1.04)", "LAK, whole hole": "532.9 (0.87), 537.9 (0.81)"}, "edge_eV": {"r²SCAN, whole hole": 531.33, "r²SCAN, half a hole": 531.18, "LAK, whole hole": 531.23}, "mean_energy_eV": {"r²SCAN, whole hole": 537.89, "r²SCAN, half a hole": 538.01, "LAK, whole hole": 537.87}}, "change_from_the_perfect_film_eV": {"edge": {"r²SCAN, whole hole": -0.43, "r²SCAN, half a hole": -0.41, "LAK, whole hole": -0.53}, "mean energy": {"r²SCAN, whole hole": -0.16, "r²SCAN, half a hole": -0.22, "LAK, whole hole": -0.19}}, "run_times": ["r²SCAN ground state, with core levels and field gradients, in VASP, 2 runs (173 to 174 atoms): 529 to 635 s each on 16 vCPUs (Intel Xeon).", "r²SCAN single point with a core hole, and its absorption at that density, in VASP, 2 runs (173 to 174 atoms): 2,383 to 3,086 s each on 16 vCPUs (Intel Xeon).", "r²SCAN single point with half a core hole, and its absorption at that density, in VASP, 2 runs (173 to 174 atoms): 2,652 to 2,978 s each on 16 vCPUs (AMD EPYC).", "LAK single point with a core hole, and its absorption at that density, in VASP, 2 runs (173 to 174 atoms): 2,920 to 4,501 s each on 16 vCPUs (AMD EPYC).", "LAK ground state, with core levels and field gradients, in VASP, 2 runs (173 to 174 atoms): 888 to 1,015 s each on 16 vCPUs (AMD EPYC)."]}